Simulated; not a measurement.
{"formula": "Co3Cr3Te2O16", "space_group": "Cm", "property": "effective masses", "method": {"name": "r²SCAN+U without spin–orbit coupling or phonons, as the bare bands' conductivity masses, averaged over each edge's carriers at 300 K", "program": "The DFT code and BoltzTraP2 26.3.1"}, "notes": ["A carrier's mass is the harmonic mean over directions.", "The distance to the next band is the least at one k-point, among the states within 0.1 eV of the edge.", "A density-of-states mass is that of one band with both spins which would hold as many carriers.", "The moments are held in their order, which a real crystal may have lost at 300 K. Another order, even of nearly the same energy, can halve or double a heavy mass.", "Values are capped at 50 mₑ. A heavier mass is only rough, and the interpolation's noise can make it far too light.", "These masses can depend strongly on the U, and with the same U two codes differed by a quarter in one of our tests. Real carriers in such a crystal may hop as small polarons, which are left out.", "Coordinates of k are in the reciprocal axes of the conventional cell.", "The remaining notes are on the crystal's structure and ground state.", "r²SCAN+U can choose the wrong magnetic order, or give one to a crystal that really has none."], "caution": "Some of these results are doubtful; see the notes after them.", "structure": {"cell": {"a": 9.903, "b": 5.76, "c": 9.03, "beta": 91.71}, "sites": [["Co", "2a", 0, 0, 0], ["Co", "4b", 0.0846, 0.2559, 0.4998], ["Cr", "2a", 0.3402, 0, 0.4863], ["Cr", "4b", 0.2555, 0.2564, 0.9922], ["Te", "2a", 0.5097, 0, 0.2203], ["Te", "2a", 0.8424, 0, 0.7173], ["O", "2a", 0.0078, 0, 0.6137], ["O", "2a", 0.1687, 0, 0.9105], ["O", "2a", 0.1693, 0, 0.4108], ["O", "2a", 0.343, 0, 0.1119], ["O", "2a", 0.5021, 0, 0.5997], ["O", "2a", 0.6528, 0, 0.3767], ["O", "2a", 0.6908, 0, 0.8592], ["O", "2a", 0.8383, 0, 0.1021], ["O", "4b", 0.0894, 0.2511, 0.1151], ["O", "4b", 0.2574, 0.2509, 0.6119], ["O", "4b", 0.4155, 0.2813, 0.8698], ["O", "4b", 0.4312, 0.2213, 0.3658]], "relaxed_in": "r²SCAN+U (U = 2.3 eV on Co and 1 eV on Cr)", "starting_structure": "a calculated one from the Materials Project"}, "values": {"electron_mass_mₑ": 4.1, "electron_masses_by_direction_mₑ": {"along b": 2.5, "along a": 3.5, "along c": 25}, "electron_density_of_states_mass_mₑ": 2.8, "effective_density_of_conduction_states_at_300_K_per_cm3": 1.2e+20, "conduction_bottom_at": "Γ", "distance_to_the_next_conduction_band_of_its_spin_eV": 0.02, "distance_to_the_conduction_bottom_of_the_other_spin_eV": 1.36, "hole_mass_mₑ": 2.5, "hole_masses_by_direction_mₑ": {"along b": 1.2, "along a": 2.8, "normal to the ab plane": "over 50"}, "hole_density_of_states_mass_mₑ": 3.8, "effective_density_of_valence_states_at_300_K_per_cm3": 1.9e+20, "valence_top_at": "near k = (1, 0.3, 0)", "distance_to_the_next_valence_band_of_its_spin_eV": 0.08, "distance_to_the_valence_top_of_the_other_spin_eV": 0.61}, "ground_state": {"method": "r²SCAN+U", "program": "dft", "energy_above_hull_meV_per_atom": 113, "magnetic_order": "ferromagnetic", "kind_of_order_is_decided_in_this_method": false}, "notes_on_the_results": {"notes": ["Holes, whose edge lies at a point near k = (1, 0.3, 0): 1.21 mₑ along b, 2.78 along a and 1000 normal to the ab plane, with a harmonic mean of 2.53. Their density-of-states mass, that of one band with both spins which would hold as many carriers as all their valleys do, is 3.85 mₑ. At the edge's own wavevector, the next band of its spin lies 0.26 eV lower. Among the states within 0.1 eV of the edge, that vertical distance falls to about 0.08 eV. The other spin's edge lies about 0.61 eV lower.", "The gap of these bands, 0.46 eV, is well under HSE06's, 1.32, but HSE06 can overstate the gaps of such compounds, so either may be the nearer.", "The real crystal may be a metal, without these band edges.", "The remaining notes are on the crystal's structure and ground state.", "The magnetic order is undecided, since the lowest states are too close to rank with confidence.", "In our tests on oxides of tetravalent or pentavalent Cr, so narrow a gap in r²SCAN with a U was typically a quarter of HSE06's. So it may be several times too narrow, though the only one that we could set against measurement was too wide."], "on_the_method": {"known_error": "We have no test on magnets or on bands as narrow as its electrons', whose masses depend strongly on the functional and the U, and whose real carriers often hop as small polarons."}}, "run_times": {"this_property": ["r²SCAN+U single point with band energies, 6 runs (24 atoms, 180 k-points, spin-polarised): from 41 s (bands at 1 k-point) to 4.8 min (bands at 320 k-points) on 16 vCPUs (Intel Xeon), summing to 14 min.", "BoltzTraP2, band interpolation and Boltzmann transport (24 atoms, 6 bands, 481 irreducible k-points): 8 s on 4 vCPUs (Intel Xeon).", "Together these used 3.8 vCPU-hours."]}}